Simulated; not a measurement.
{"material": "amorphous SiO₂/largely crystalline HfO₂ with an oxide layer of 75% Th and 25% Ba", "family": "dipole layers between amorphous silica and largely crystalline hafnia", "design": {"dopant": "Th", "codopant": "Ba", "share": 25}, "added_cations_1e14_per_cm2": {"Ba": 1.81, "Th": 5.44}, "method": "Learned potentials made this structure. NEP89 quenched the two films, and PET-MAD relaxed them, and then, with every mass set to 25 u, melted the middle of the stack at 5000 K, held it at 3200 K for 4.5 ps, cooled it to 1400 K in 9 ps and then to 100 K, and relaxed it. r²SCAN at 500 eV (PAW, Γ point, dipole correction) then relaxed it for up to 12 steps, towards 0.12 eV/Å. Atoms tagged 0 stayed where the potentials put them, and those tagged 2 moved as one body. The undoped stacks' and crystalline oxides' values were calculated beforehand in the DFT code, with the same PAW files. A threshold shift is the vacuum step of a blank, which is the same stack with a layer of HfO₂, less this stack's.", "check_against_measurements": "This method missed its check: for six elements, differences between mean shifts were 0.32 V off, where 0.25 was allowed and predicting no change gives 0.44. That supports a large change's direction, and not its size. The other quantities are unchecked. No measured shift was compared for Ba. No measured shift was compared for Th.", "limits": "There is no silicon channel, gate metal or fixed charge, and the layer was put at the interface by hand. The potentials have no explicit long-range electrostatics. PET-MAD's energies favour large dipoles more than r²SCAN's do, so it probably exaggerates differences between layers. The slab's free faces can set its gap. The melt's height is fixed by an assumed volume for each oxide, which the added thickness mostly repeats.", "note": "This is one small glass. Its step scatters from glass to glass by 0.6 to 1.2 V, depending on the layer, so only the mean of many is a prediction. A state's shares are as the DFT code divides it among the atoms, and another division would give other shares.", "zero_of_the_shifts": "The blank only adds HfO₂ to HfO₂, which should shift nothing, yet its vacuum step lies 0.26 ± 0.05 V from that of the stack with no layer, for an unknown cause. So the zero of these shifts is unsure by about that much, and those from the blank were mostly more negative than the measured ones.", "threshold_shift_of_all_cells_V": {"mean": -0.793, "standard_error": 0.072, "cells": 128, "mean_from_the_stack_with_no_layer": -0.529}, "r2SCAN": {"vacuum_step_hafnia_less_silica_eV": -1.024, "slab_gap_eV": 4.424, "highest_filled_state_shares": {"O": 0.96, "Si": 0.0, "Hf": 0.04, "Th": 0.0, "Ba": 0.0}, "lowest_empty_state_shares": {"O": 0.44, "Si": 0.01, "Hf": 0.3, "Th": 0.13, "Ba": 0.12}, "threshold_shift_V": -0.565, "largest_force_left_eV_per_angstrom": 1.897, "dopants": {"Ba": {"effective_coordination_number": 6.13, "oxygen_bond_angstrom": 2.75, "share_of_its_oxygens_on_Si": 0.77, "share_of_its_oxygens_on_Hf": 0.23}, "Th": {"effective_coordination_number": 5.57, "oxygen_bond_angstrom": 2.335, "share_of_its_oxygens_on_Si": 0.46, "share_of_its_oxygens_on_Hf": 0.5}}, "Si_O_Si_bridges": 40, "oxygens_on_one_Si": 16, "O_O_bonds": 0}, "structure_from_the_learned_potentials": {"cell_angstrom": [10.5, 10.5, 29.0], "elements": "O Si O O Si O O O O O O O Si Si O O Si Si O O Si O O O O O O Si Si O Si Si O Si Si Si O Si O O O Si Si O O O O O Si Si O O Si Si O O O O O O Si O O O O Si O O O O Si O O O O Hf O O Hf O O O O O O O Hf O O O O O O Hf O O O O Hf O O O Hf Hf O O Hf Hf O O O O O O O O Hf O Hf O Hf Hf O Hf O Hf O Hf O Hf Hf O Hf O O Hf O Hf Hf O O Hf O Hf Th O O O O Ba O O O Th O O O Th Th Th O Th O O O Ba", "tags": "1110101000100111000001001001111110110001010111110001001000010100101100101222221122111122212121221122121111222111111212221222212121112121222112111111111111111111111111", "positions_angstrom": [[5.059, 4.884, 9.587], [0.441, 1.192, 15.247], [0.458, 6.136, 11.244], [10.174, 3.996, 5.089], [7.744, 3.707, 12.203], [6.128, 1.006, 5.567], [5.462, 1.391, 9.948], [4.032, 7.667, 8.19], [0.287, 7.834, 7.405], [8.171, 8.088, 7.754], [6.637, 10.32, 11.571], [9.475, 1.37, 5.48], [5.433, 10.312, 6.461], [3.559, 4.336, 9.42], [9.956, 8.776, 9.738], [8.014, 2.117, 12.028], [9.619, 8.668, 8.155], [2.504, 10.096, 6.723], [2.319, 4.42, 5.468], [2.261, 8.677, 5.921], [0.765, 8.012, 5.86], [6.88, 6.772, 9.852], [1.303, 0.606, 6.35], [10.314, 9.224, 5.25], [0.586, 8.68, 12.23], [5.412, 8.695, 6.144], [7.575, 3.194, 5.391], [2.049, 6.59, 11.135], [5.155, 0.132, 10.943], [6.911, 3.923, 13.58], [8.214, 5.962, 16.815], [7.958, 0.734, 11.196], [10.173, 4.089, 9.7], [4.936, 7.294, 6.886], [6.08, 5.552, 10.622], [10.443, 4.604, 11.202], [6.409, 2.52, 7.693], [6.594, 1.3, 8.754], [6.242, 6.45, 7.333], [3.166, 2.951, 10.168], [8.523, 5.543, 8.313], [0.023, 9.607, 11.052], [10.264, 0.127, 6.134], [7.969, 1.08, 9.589], [2.632, 5.434, 10.167], [0.971, 3.662, 12.025], [9.276, 5.85, 18.129], [9.172, 10.32, 11.692], [9.132, 2.937, 5.798], [0.816, 5.0, 5.721], [6.099, 10.469, 7.944], [2.335, 7.954, 10.262], [6.217, 2.586, 6.068], [9.75, 4.507, 8.187], [0.552, 0.247, 16.595], [9.269, 3.171, 7.402], [0.504, 5.069, 7.319], [4.152, 6.164, 6.01], [0.719, 6.55, 5.157], [4.466, 9.422, 10.14], [3.755, 4.588, 6.24], [5.424, 5.975, 12.011], [2.544, 9.824, 8.315], [3.454, 4.271, 7.804], [1.066, 0.326, 10.775], [7.463, 6.754, 8.326], [7.074, 4.28, 10.875], [9.167, 4.525, 12.248], [3.888, 0.28, 6.32], [4.923, 3.544, 5.742], [3.326, 8.708, 9.226], [9.679, 10.195, 7.597], [1.538, 4.269, 20.225], [2.824, 2.549, 21.891], [0.098, 2.541, 22.086], [4.228, 7.79, 22.381], [2.856, 0.792, 23.842], [8.108, 0.793, 23.842], [3.063, 3.062, 16.21], [1.061, 9.237, 18.917], [0.092, 6.037, 22.09], [8.102, 4.292, 23.857], [3.507, 7.82, 20.207], [6.757, 0.629, 19.534], [4.056, 1.236, 16.224], [6.802, 4.272, 19.786], [9.475, 4.288, 22.381], [2.852, 4.289, 23.852], [0.417, 0.786, 23.901], [3.598, 2.548, 13.915], [2.815, 6.035, 21.894], [4.193, 2.66, 18.219], [8.065, 6.035, 21.896], [7.886, 6.143, 19.785], [8.075, 2.551, 21.896], [0.099, 9.536, 22.082], [1.203, 0.412, 14.008], [4.079, 9.363, 14.596], [1.566, 2.54, 23.473], [8.105, 7.788, 23.846], [9.196, 7.72, 20.271], [5.663, 7.795, 23.911], [4.568, 0.784, 14.358], [2.8, 2.647, 19.753], [4.114, 4.328, 20.179], [1.292, 6.136, 18.462], [4.228, 4.292, 22.381], [6.817, 2.543, 23.478], [5.344, 9.54, 22.089], [6.809, 2.528, 17.834], [9.559, 2.521, 18.314], [4.033, 0.89, 20.211], [6.118, 9.903, 16.887], [9.287, 4.27, 20.235], [2.43, 8.052, 16.362], [0.413, 7.789, 23.906], [5.423, 4.337, 18.263], [5.668, 0.792, 23.904], [9.48, 7.786, 22.378], [5.661, 4.292, 23.91], [7.912, 9.383, 19.765], [4.234, 0.794, 22.377], [2.853, 7.788, 23.848], [6.812, 6.041, 23.481], [5.349, 2.544, 22.088], [7.95, 2.484, 19.665], [5.341, 6.043, 22.095], [2.755, 9.73, 19.825], [2.822, 9.539, 21.893], [2.878, 5.962, 19.725], [0.228, 4.338, 18.757], [9.222, 0.772, 20.238], [1.565, 9.536, 23.473], [5.276, 3.878, 16.087], [8.074, 9.539, 21.894], [5.265, 0.747, 18.091], [0.411, 4.287, 23.907], [9.485, 0.788, 22.376], [6.815, 9.54, 23.475], [9.081, 9.619, 18.144], [1.203, 2.616, 15.41], [1.561, 6.036, 23.477], [3.917, 9.741, 18.231], [10.458, 0.604, 18.538], [2.236, 1.867, 11.832], [2.586, 6.642, 12.687], [4.166, 5.935, 18.134], [5.374, 6.818, 15.089], [6.847, 5.74, 17.647], [0.469, 5.025, 14.365], [8.446, 7.443, 16.305], [1.533, 1.056, 19.7], [2.866, 4.85, 15.318], [4.686, 5.131, 13.979], [4.186, 0.544, 12.182], [6.487, 1.077, 14.516], [0.228, 7.714, 15.028], [1.948, 8.613, 14.024], [0.276, 7.913, 17.3], [4.636, 8.057, 16.747], [9.323, 1.463, 15.064], [7.448, 2.772, 15.611], [1.784, 3.247, 17.914], [6.749, 7.773, 19.522], [8.642, 4.748, 15.841], [8.082, 9.446, 14.751]]}, "structure_after_r2SCAN": {"cell_angstrom": [10.5, 10.5, 29.0], "elements": "O Si O O Si O O O O O O O Si Si O O Si Si O O Si O O O O O O Si Si O Si Si O Si Si Si O Si O O O Si Si O O O O O Si Si O O Si Si O O O O O O Si O O O O Si O O O O Si O O O O Hf O O Hf O O O O O O O Hf O O O O O O Hf O O O O Hf O O O Hf Hf O O Hf Hf O O O O O O O O Hf O Hf O Hf Hf O Hf O Hf O Hf O Hf Hf O Hf O O Hf O Hf Hf O O Hf O Hf Th O O O O Ba O O O Th O O O Th Th Th O Th O O O Ba", "tags": "1110101000100111000001001001111110110001010111110001001000010100101100101222221122111122212121221122121111222111111212221222212121112121222112111111111111111111111111", "positions_angstrom": [[4.88, 5.216, 9.657], [0.414, 1.319, 14.917], [0.34, 6.203, 11.245], [10.174, 3.996, 5.089], [7.642, 3.733, 12.076], [6.128, 1.006, 5.567], [5.475, 1.408, 9.941], [4.032, 7.667, 8.19], [0.287, 7.834, 7.405], [8.171, 8.088, 7.754], [6.668, 10.328, 11.516], [9.475, 1.37, 5.48], [5.433, 10.312, 6.461], [3.489, 4.445, 9.419], [9.97, 8.79, 9.725], [7.997, 2.164, 11.886], [9.619, 8.668, 8.155], [2.504, 10.096, 6.723], [2.319, 4.42, 5.468], [2.261, 8.677, 5.921], [0.765, 8.012, 5.86], [6.928, 6.845, 9.85], [1.303, 0.606, 6.35], [10.314, 9.224, 5.25], [0.652, 8.743, 12.127], [5.412, 8.695, 6.144], [7.575, 3.194, 5.391], [1.938, 6.628, 11.063], [5.163, 0.135, 10.906], [6.793, 3.863, 13.44], [8.008, 6.192, 16.428], [7.977, 0.764, 11.106], [10.156, 4.08, 9.691], [4.936, 7.294, 6.886], [6.063, 5.688, 10.619], [10.368, 4.651, 11.174], [6.409, 2.52, 7.693], [6.594, 1.3, 8.754], [6.242, 6.45, 7.333], [3.253, 3.077, 10.241], [8.523, 5.543, 8.313], [0.087, 9.68, 10.969], [10.264, 0.127, 6.134], [7.999, 1.069, 9.507], [2.375, 5.457, 10.026], [0.895, 3.747, 12.023], [9.064, 6.143, 17.729], [9.209, 10.38, 11.614], [9.132, 2.937, 5.798], [0.816, 5.0, 5.721], [6.099, 10.469, 7.944], [2.321, 7.978, 10.223], [6.217, 2.586, 6.068], [9.75, 4.507, 8.187], [0.577, 0.481, 16.307], [9.269, 3.171, 7.402], [0.504, 5.069, 7.319], [4.152, 6.164, 6.01], [0.719, 6.55, 5.157], [4.49, 9.407, 10.124], [3.755, 4.588, 6.24], [5.605, 6.2, 12.044], [2.544, 9.824, 8.315], [3.454, 4.271, 7.804], [1.08, 0.421, 10.666], [7.463, 6.754, 8.326], [6.916, 4.295, 10.766], [9.039, 4.589, 12.15], [3.888, 0.28, 6.32], [4.923, 3.544, 5.742], [3.334, 8.713, 9.21], [9.679, 10.195, 7.597], [1.297, 4.569, 19.824], [2.591, 2.87, 21.472], [-0.135, 2.862, 21.666], [3.995, 8.112, 21.962], [2.623, 1.113, 23.422], [7.875, 1.114, 23.423], [2.936, 3.15, 15.898], [0.792, 9.524, 18.624], [-0.141, 6.359, 21.671], [7.869, 4.613, 23.437], [3.301, 8.124, 19.731], [6.527, 1.075, 19.526], [4.284, 1.497, 16.046], [6.598, 4.588, 19.399], [9.242, 4.609, 21.962], [2.619, 4.611, 23.432], [0.184, 1.107, 23.481], [3.608, 2.656, 13.763], [2.583, 6.356, 21.474], [3.896, 3.027, 17.861], [7.832, 6.356, 21.476], [7.654, 6.486, 19.389], [7.842, 2.872, 21.476], [-0.134, 9.857, 21.663], [1.262, 0.528, 13.738], [4.111, 9.598, 14.658], [1.333, 2.861, 23.054], [7.872, 8.11, 23.427], [8.901, 8.071, 19.79], [5.431, 8.116, 23.492], [4.672, 0.91, 14.215], [2.512, 2.962, 19.366], [3.871, 4.628, 19.81], [1.072, 6.365, 18.05], [3.995, 4.613, 21.961], [6.584, 2.865, 23.059], [5.112, 9.861, 21.67], [6.531, 2.702, 17.596], [9.238, 2.796, 17.797], [3.832, 1.202, 19.799], [6.223, 9.952, 17.615], [9.09, 4.541, 19.826], [2.293, 8.148, 16.15], [0.181, 8.11, 23.486], [5.243, 4.607, 17.891], [5.435, 1.113, 23.484], [9.247, 8.108, 21.959], [5.428, 4.613, 23.49], [7.508, 9.728, 19.153], [4.001, 1.115, 21.958], [2.62, 8.11, 23.429], [6.579, 6.362, 23.062], [5.116, 2.866, 21.669], [7.742, 2.786, 19.333], [5.108, 6.364, 21.675], [2.505, 10.024, 19.409], [2.59, 9.86, 21.473], [2.638, 6.244, 19.333], [-0.014, 4.612, 18.349], [9.041, 1.118, 19.818], [1.332, 9.857, 23.054], [5.281, 4.128, 15.814], [7.842, 9.86, 21.474], [5.062, 1.083, 18.044], [0.178, 4.608, 23.488], [9.252, 1.109, 21.956], [6.582, 9.862, 23.056], [8.907, 9.985, 17.694], [1.129, 2.772, 14.992], [1.328, 6.357, 23.058], [3.592, 10.138, 17.77], [10.262, 0.941, 18.168], [2.209, 1.953, 11.845], [2.561, 6.635, 12.58], [3.976, 6.197, 17.803], [5.044, 7.062, 14.975], [6.628, 6.084, 17.266], [0.396, 5.272, 14.227], [8.251, 7.624, 15.816], [1.32, 1.33, 19.386], [2.754, 4.951, 15.158], [4.646, 5.283, 13.878], [4.18, 0.554, 12.12], [6.589, 0.999, 14.48], [0.082, 8.227, 14.768], [2.059, 8.716, 13.947], [0.042, 8.226, 17.005], [4.582, 8.244, 16.774], [9.316, 1.54, 14.687], [7.486, 2.803, 15.474], [1.441, 3.381, 17.544], [6.409, 7.988, 19.19], [8.458, 4.913, 15.546], [8.28, 9.431, 14.028]]}, "run_times": ["melt and quench of 2 cells with the learned potential PET-MAD, 64 runs (166 atoms): 2,287 to 4,981 s each on 4 vCPUs (AMD EPYC, Intel Xeon).", "r²SCAN relaxation, 128 runs (166 atoms): 161 to 1,592 s each on 16 vCPUs (AMD EPYC, Intel Xeon).", "HSE06 single point, 4 runs (166 atoms): 442 to 631 s each on 16 vCPUs (AMD EPYC)."]}